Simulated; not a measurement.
{"formula": "MgAl2(PO4)2(OH)2·8H2O", "space_group": "P-1", "property": "spin–orbit splittings at the band edges", "method": {"name": "r²SCAN with spin–orbit coupling", "program": "dft", "known_error": "In our tests on 11 semiconductors with no atom heavier than tellurium, r²SCAN's split-off energies were typically 5% under the measured ones (in Carrier and Wei, arXiv:cond-mat/0403409), while its gaps are usually too narrow, and its spin splittings have had only one test against measurement (Sakano et al., arXiv:1205.3005)."}, "notes": ["The bands, and so the gap, were made self-consistent with spin–orbit coupling, with no atom moved.", "The crystal has an inversion, which with time reversal keeps every level twofold, so no band's spins are split.", "Coordinates of k are in the reciprocal axes of the conventional cell.", "The remaining notes are on the crystal's structure and ground state.", "The gap in r²SCAN is typically 20 to 30% too narrow, by our tests."], "values": {"r²SCAN_gap_without_the_coupling_eV": 5.79, "r²SCAN_gap_with_the_coupling_eV": 5.79, "valence_top_at": "zone-boundary point k = (0, 0.5, −0.5)", "conduction_bottom_at": "Γ", "valence_spin_splitting_meV": 0, "valence_spin_splitting_coefficient_α_eV_Å": 0, "conduction_spin_splitting_meV": 0, "conduction_spin_splitting_coefficient_α_eV_Å": 0}, "structure": {"cell": {"a": 5.228, "b": 6.937, "c": 10.152, "alpha": 97.16, "beta": 101.46, "gamma": 110.82}, "sites": [["Mg", "1a", 0, 0, 0], ["Al", "1f", 0.5, 0, 0.5], ["Al", "1h", 0.5, 0.5, 0.5], ["H", "2i", 0.0949, 0.5768, 0.2648], ["H", "2i", 0.0795, 0.6538, 0.8177], ["H", "2i", 0.1679, 0.672, 0.5128], ["H", "2i", 0.1839, 0.393, 0.948], ["H", "2i", 0.3092, 0.9416, 0.2033], ["H", "2i", 0.3294, 0.4077, 0.1], ["H", "2i", 0.312, 0.4963, 0.7225], ["H", "2i", 0.392, 0.3049, 0.6753], ["H", "2i", 0.4653, 0.0056, 0.8796], ["P", "2i", 0.0141, 0.925, 0.6673], ["O", "2i", 0.0785, 0.5101, 0.8051], ["O", "2i", 0.0887, 0.9086, 0.8185], ["O", "2i", 0.1278, 0.2971, 0.4264], ["O", "2i", 0.1833, 0.9545, 0.351], ["O", "2i", 0.2529, 0.3149, 0.0101], ["O", "2i", 0.2918, 0.0462, 0.6295], ["O", "2i", 0.3303, 0.9446, 0.1098], ["O", "2i", 0.3552, 0.7087, 0.4967], ["O", "2i", 0.4568, 0.4612, 0.6854]], "relaxed_in": "r²SCAN", "starting_structure": "a measured one from the Crystallography Open Database"}, "ground_state": {"method": "r²SCAN", "program": "dft", "energy_above_hull_meV_per_atom": 0, "magnetic_order": "none"}, "notes_on_the_results": {"notes": ["Without the coupling, neither edge is a threefold level that lies clear of the other bands, so no split-off energy is given."]}, "run_times": {"this_property": ["r²SCAN+SOC single point with band energies (41 atoms, 30 k-points, with a search for the band edges over many further k-points): 24 s on 16 vCPUs (AMD EPYC)."]}}